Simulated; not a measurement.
{"formula": "SrIrO3", "space_group": "R-3c", "property": "magnetic ordering temperature, exchange couplings and magnons", "method": {"name": "r²SCAN linear response, with a classical Monte Carlo", "program": "The DFT code and UppASD 6.0.2"}, "notes": ["These values belong to the calculated collinear order, which may well not be the real one, and another order would have others.", "The spins are turned slightly, with all the electrons free to relax, and the energy is mapped on E = −Σ J e·e over pairs of unit vectors, so a positive J favours parallel spins.", "The Curie–Weiss temperature is much rougher than an ordering temperature, and can have the wrong sign where couplings compete.", "A coupling's neighbours are the number of such pairs that an atom of its first site has, on average.", "The values leave out spin–orbit coupling.", "The remaining notes are on the crystal's structure and ground state.", "Without a U, r²SCAN can turn an insulating oxide or halide with moments into a metal.", "The magnetic orders were compared without spin–orbit coupling, which is strong on Ir, and can change which is lowest.", "r²SCAN can give a metal moments that are too large, or that the real one lacks, and can choose the wrong order."], "caution": "Some of these results are doubtful; see the notes after them.", "structure": {"cell": {"a": 5.671, "c": 13.228}, "sites": [["Sr", "6a", 0, 0, 0.25], ["Ir", "6b", 0, 0, 0], ["O", "18e", 0.4272, 0, 0.25]], "relaxed_in": "r²SCAN", "starting_structure": "a calculated one from the Open Quantum Materials Database"}, "values": {"curie_temperature_K": 253, "mean_field_temperature_K": 415, "curie_weiss_temperature_K": 415, "model_keeps_the_order": true, "magnon_bandwidth_meV": 584, "mean_spins_with_what_they_induce_μB": {"Ir": 0.99}, "chief_couplings": [{"pair": "Ir–Ir", "distance_Å": 3.95, "neighbours": 6, "J_meV": 24.0}, {"pair": "Ir–Ir", "distance_Å": 5.49, "neighbours": 6, "J_meV": -4.0}, {"pair": "Ir–Ir", "distance_Å": 5.67, "neighbours": 6, "J_meV": -4.0}, {"pair": "Ir–Ir", "distance_Å": 6.91, "neighbours": 6, "J_meV": 1.3}, {"pair": "Ir–Ir", "distance_Å": 7.89, "neighbours": 6, "J_meV": 1.2}]}, "ground_state": {"method": "r²SCAN", "program": "dft", "energy_above_hull_meV_per_atom": 57, "magnetic_order": "ferromagnetic"}, "notes_on_the_results": {"notes": ["An oxide or a halide without a gap is often a false metal, whose couplings can be far from the real crystal's.", "In this calculation it is a metal. The moment on O (0.12 μB) counts as induced, and not as a spin. Induced moments are by Hirshfeld's partitioning.", "All of one atom's couplings add up to: Ir +107 meV. The model fades them out between 12 and 24 Å, and each sum is of the faded ones, though the chief couplings are given whole.", "In the model this order is stable against every small turn, so no spiral, canting or other order lies lower.", "Moments this small change their size as they turn, which the model leaves out, so the temperatures may be wrong by a factor of two or more. Couplings that oppose this order cancel 37% of those that favour it. The Monte Carlo's figure is sensitive to errors in that share.", "The magnons are from linear spin-wave theory without anisotropy, and the stiffness D of ħω = Dq² is 317 meV Å². That is an exchange stiffness A of 2.0 pJ/m. But the long waves depend too much on distant couplings for that to be given as a value. The higher magnons would be broadened by the electrons' spin flips. The model holds these small moments at a fixed size, so its magnons may be far off.", "The response is on a k-mesh of 729 points, with a smearing of 0.1 eV.", "A metal's distant couplings converge slowly. In our test on 142 metals of up to 16 atoms, by the force theorem, a k-mesh 1.5 times as fine, with the couplings faded out by 36 Å, changed the mean-field temperature by a median 1%. It changed those stiffnesses and magnon speeds that we would give as values by a median 3%, and one in ten by over 14%, and it reversed the order's stability against small turns in 9 of the metals.", "The remaining notes are on the crystal's structure and ground state.", "The crystal lies 57 meV per atom above another structure of this formula, one built by analogy with a form of CaIrO₃, in space group Cmcm.", "Another structure of this formula, one from the Materials Project in space group C2/c, lies 21 meV per atom below the crystal.", "The Ir ions lie on a symmetry axis and, by a rough count from the net moment, may have their d level partly filled. Uniform strains that split it led to no clearly lower state, but no run started from a Jahn–Teller distortion that alternates from ion to ion. So r²SCAN could have missed a gap that needs such a distortion, or an order of the orbitals or charges."]}, "run_times": {"this_property": ["r²SCAN single point (10 atoms, 5×5×5 k-mesh, spin-polarised, light settings): 6 s on 4 vCPUs (Intel Xeon).", "r²SCAN single point with exchange couplings (10 atoms, 9×9×9 k-mesh, spin-polarised): 11 min on 4 vCPUs (Intel Xeon).", "UppASD, classical Heisenberg Monte Carlo temperature scan with the model's ground state and spin waves (2 spins and 936 couplings per cell, supercells of some thousands of spins): 5.6 min on 2 vCPUs (Intel Xeon).", "Together these used 55 vCPU-minutes."]}}